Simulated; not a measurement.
{"material": "amorphous As₃₁Ge₃₁S₃₈", "nominal_atomic_percent": {"As": 31.0, "Ge": 31.0, "S": 38.0}, "how_its_cells_were_made": "A learned potential (a NEP) cooled 6 melts of about 100 atoms (starting temperature 1200 K) at 0.7 K/ps, under 0.3 GPa, and another, PET-MAD, annealed them. VASP, in r²SCAN+rVV10 without spin, then relaxed each glass's atoms and volume at 0 K. The melts were cooled under a load, which was chosen to bring six trial glasses near their measured densities. So fast a quench leaves more disorder than a real glass has, and the composition may really crystallise or unmix.", "cell": "Number 5 of 6. One cell's values scatter about the glass's.", "atoms_in_the_cell": {"As": 30, "Ge": 30, "S": 37}, "structure": {"method": "A learned potential's quench, last relaxed in r²SCAN+rVV10 by our DFT code.", "cubic_cell_side_angstrom": 13.416, "positions_angstrom": {"As": [[6.5, 5.52, 12.87], [4.48, 5.43, 0.94], [10.18, 5.97, 2.17], [0.24, 1.63, 6.93], [4.64, 7.35, 9.78], [2.37, 7.8, 6.88], [5.62, 8.32, 6.07], [10.35, 1.03, 6.8], [7.74, 2.74, 1.74], [5.13, 8.85, 12.73], [6.62, 2.99, 12.91], [4.71, 5.18, 10.91], [5.83, 0.04, 2.45], [4.43, 6.57, 7.45], [9.34, 8.9, 7.23], [12.99, 2.64, 9.04], [4.4, 2.92, 0.68], [6.97, 9.74, 7.54], [11.99, 7.55, 7.63], [3.44, 9.18, 10.95], [2.86, 4.18, 8.88], [5.54, 2.49, 2.82], [13.29, 9.43, 6.58], [2.85, 5.37, 12.47], [7.11, 9.96, 11.77], [8.96, 2.68, 10.51], [0.59, 4.9, 9.44], [10.69, 12.52, 8.33], [11.93, 11.11, 5.29], [9.8, 11.17, 6.44]], "Ge": [[0.59, 9.61, 1.68], [0.32, 3.4, 1.9], [11.32, 3.77, 2.15], [2.31, 2.93, 6.78], [7.73, 5.22, 1.8], [2.05, 7.69, 12.36], [7.93, 1.24, 6.64], [10.95, 9.61, 3.56], [3.89, 0.8, 9.03], [8.02, 11.63, 4.49], [7.23, 2.05, 8.88], [2.2, 12.79, 6.76], [7.92, 4.64, 6.7], [0.56, 6.17, 7.38], [12.12, 6.36, 0.1], [10.55, 2.78, 8.55], [9.37, 8.05, 4.84], [3.9, 10.41, 0.81], [7.3, 6.74, 5.27], [13.09, 8.35, 12.19], [1.86, 5.39, 4.38], [12.51, 1.15, 4.43], [10.05, 12.63, 1.58], [9.58, 7.69, 11.23], [2.97, 12.9, 0.8], [3.39, 11.09, 3.89], [6.81, 8.53, 9.69], [9.6, 0.41, 11.29], [12.53, 8.77, 9.74], [12.12, 1.46, 13.24]], "S": [[6.7, 13.0, 5.81], [3.62, 13.26, 3.16], [8.19, 6.79, 9.74], [3.44, 4.04, 5.13], [2.79, 12.33, 9.01], [13.32, 10.43, 13.15], [2.52, 7.52, 4.66], [1.04, 2.01, 3.41], [2.44, 8.39, 1.15], [12.15, 13.41, 1.53], [2.8, 2.35, 10.21], [0.06, 10.5, 8.58], [7.67, 2.97, 5.25], [10.71, 5.87, 11.75], [1.22, 11.2, 3.11], [11.84, 0.26, 11.37], [6.32, 5.88, 3.5], [10.07, 10.39, 1.65], [1.49, 5.31, 2.16], [9.17, 13.39, 3.46], [4.92, 9.94, 2.8], [6.42, 4.11, 8.37], [10.51, 9.57, 10.44], [10.03, 4.73, 7.53], [3.97, 1.29, 6.82], [0.03, 4.99, 5.56], [10.92, 2.82, 4.07], [3.62, 10.91, 6.03], [12.65, 8.24, 2.81], [0.65, 2.54, 13.22], [10.59, 6.15, 4.42], [8.85, 12.44, 9.66], [5.88, 0.57, 9.93], [8.38, 8.48, 12.93], [5.29, 13.11, 0.27], [10.51, 2.95, 0.16], [8.67, 13.07, 13.23]]}}, "density": {"method": "The volume that VASP's r²SCAN+rVV10 gave after the learned potential's quench.", "known_error": "It was about 4% under the measured density in 32 chalcogenide glasses and films.", "g_per_cm3": 3.86}, "thermal_conductivity": {"method": "Calculated by the harmonic theory of Allen and Feldman, in r²SCAN+rVV10 without spin, by our plane-wave PAW DFT code. That relaxed the cell's atoms again at its volume, to 0.003 eV/Å, and found its force constants by perturbation theory, at 300 eV and Γ. They were interpolated to 4×4×4 wavevectors. The long-ranged forces of the Born charges are left out in this cell, where the filled and empty levels at that k-point, which may be a defect's, lie within 0.5 eV, and the levels there are smeared by 0.05 eV. A mode's diffusivity sums its couplings to the others by the heat flux, and we gave that sum's delta function a Gaussian's standard deviation of 0.57 meV, which is four spacings of the lower half of the modes. The modes have Bose–Einstein statistics, and the structure is frozen at every temperature. Anharmonicity, the long free paths of sound waves, any electrons' heat and a film's interfaces are left out.", "known_error": "It usually reads low, and it failed its check on changes. For about 35 chalcogenide glasses and films at room temperature, it gave a median of about 0.75 of the measured value, and 0.6 to 1.15 for eight in ten. Most bulk selenides read about 0.7, as did Ge₂Sb₂Te₅, the best-measured film, while one laboratory's films and two Te-rich glasses mostly read high. It followed the changes among bulk Ge–Ga–Se glasses, but among like tellurides it did worse than assuming none. Other temperatures are unchecked, and many such glasses soften or crystallise below 600 K.", "at_300_k_w_per_m_k": 0.217, "along_x_y_and_z_at_300_k_w_per_m_k": [0.234, 0.186, 0.229], "by_temperature_w_per_m_k": {"100 K": 0.187, "150 K": 0.203, "200 K": 0.211, "250 K": 0.214, "300 K": 0.217, "400 K": 0.219, "500 K": 0.22, "600 K": 0.221}}, "run_times": ["r²SCAN+rVV10 relaxation, perturbation theory and Allen–Feldman sums in our DFT code (97 atoms): 557 s on 16 vCPUs (AMD EPYC)."]}